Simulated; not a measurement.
{"formula": "Y6Ge2SiSe3", "space_group": "C2/m", "property": "plasma frequency and Fermi velocity", "method": {"name": "r²SCAN+rVV10", "program": "The DFT code and BoltzTraP2 26.3.1", "known_error": "In our tests on 28 metals, its plasma frequencies missed the measured ones by 13% in the median and were mostly too high, most of all in the magnets Fe and FeSn, at 1.7 and 2.6 times the measured."}, "notes": ["BoltzTraP2 interpolated the bands from 4521 irreducible k-points. The sums over the Fermi surface are at 300 K, without spin–orbit coupling. The plasma frequency is Drude's, unscreened. All electrons are taken to have one mean free path λ, which isn't calculated. Correlations that make electrons heavier are left out."], "structure": {"cell": {"a": 18.01, "b": 4.105, "c": 8.272, "beta": 103.84}, "sites": [["Y", "4i", 0.1632, 0, 0.0903], ["Y", "4i", 0.1697, 0, 0.5757], ["Y", "4i", 0.4971, 0, 0.7583], ["Ge", "4i", 0.3334, 0, 0.6669], ["Si", "2a", 0, 0, 0], ["Se", "2c", 0, 0, 0.5], ["Se", "4i", 0.3332, 0, 0.1667]], "relaxed_in": "r²SCAN+rVV10", "starting_structure": "a calculated one from the Alexandria database"}, "values": {"plasma_frequency_eV": 2.11, "rms_fermi_velocity_1e5_m_per_s": 5.5, "resistivity_times_mean_free_path_1e-16_ohm_m2": 63.6, "lowest_plasma_frequency_eV": 1.87, "highest_plasma_frequency_eV": 2.24, "resistivity_times_mean_free_path_along_best_axis_1e-16_ohm_m2": 56.4, "resistivity_times_mean_free_path_along_worst_axis_1e-16_ohm_m2": 78.2}, "ground_state": {"method": "r²SCAN+rVV10", "program": "dft", "energy_above_hull_meV_per_atom": 24, "magnetic_order": "none"}, "notes_on_the_results": {"notes": ["The plasma frequency is 2.24 eV at 18° from [101], 2.18 along b and 1.87 at 24° from [10−1], with a root mean square of 2.11. On their own k-mesh, these sums have 0.14 states per eV and atom at the Fermi level.", "The resistivity times λ is 56.4 × 10⁻¹⁶ Ω m² at 16° from [101], 60.2 along b and 78.2 at 25° from [10−1], with a harmonic mean of 63.6."]}, "run_times": {"this_property": ["r²SCAN+rVV10 single point with band energies, 11 runs (12 atoms, 160 k-points): from 15 s (bands at 85 k-points) to 65 s (bands at 1,507 k-points) on 16 vCPUs (AMD EPYC), summing to 6.6 min.", "BoltzTraP2, band interpolation and Boltzmann transport, 4 runs (12 atoms, 7 bands): from 4 s (205 irreducible k-points) to 13 s (1,453 irreducible k-points) on 4 vCPUs (AMD EPYC), summing to 28 s.", "BoltzTraP2, band interpolation and Boltzmann transport (12 atoms, 7 bands, 4,521 irreducible k-points): 73 s on 32 vCPUs (AMD EPYC).", "Together these used 2.4 vCPU-hours."]}}